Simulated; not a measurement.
{"formula": "BaBeUS4", "space_group": "P2_1/m", "property": "relaxed structure and formation energy", "method": {"name": "r²SCAN", "program": "dft", "known_error": "On compounds of Pa to Cm in our tests, with or without rVV10, it missed over 50 measured formation enthalpies by 0.07 to 0.08 eV per atom and 147 volumes by 2.2% on average. Its competing phases and elements may have used any of our builds. Put on one zero, their energies agreed within 0.13 meV per atom in nine of ten, but about one magnetic run in fifty ended in another state."}, "notes": ["A learned potential took the relaxation's first steps, and DFT finished it. No distortion of lower symmetry was looked for, except any that an order of spins or orbitals brings, so the crystal may be unstable against one.", "The values with spin–orbit coupling rest on a further run, with no atom moved and the spins started along c. All the others leave it out. With Pa to Cm we haven't tested the coupling's effect on the formation energy against measurement, and it can differ much between functionals and between programs.", "The hull is built from a list of measured and predicted phases of these elements, in the same method. Most of those were relaxed by a learned potential and then loosely by DFT, which in a few left the potential's cell as it was.", "In our tests the cohesive energies of Th to Cm missed by up to 1 eV per atom.", "A label such as S1 counts that element's sites, in the structure's order.", "The formation energy is relative to bcc Ba, hcp Be, α-U and orthorhombic S₈.", "Our list of phases has no other structure of this formula, so none was compared.", "A partly filled 5f shell has several states in r²SCAN, and a calculation can end in one that is up to 0.1 eV per atom above the lowest, with another gap and another ranking of the magnetic orders.", "The moments on uranium are the spins alone, without the orbital moment, which opposes the spin and is usually as large or larger. The real moments on uranium, and their order, may be quite different, or they may vanish.", "Uranium has no stable isotope, so this crystal is radioactive.", "r²SCAN can choose the wrong magnetic order, or give one to a crystal that really has none."], "caution": "Some of these results are doubtful; see the notes after them.", "structure": {"cell": {"a": 6.223, "b": 6.452, "c": 8.459, "beta": 108.76}, "sites": [["Ba", "2e", 0.238, 0.25, 0.4345], ["Be", "2e", 0.7177, 0.25, 0.8209], ["U", "2e", 0.2659, 0.25, 0.9446], ["S", "2e", 0.9086, 0.25, 0.6549], ["S", "2e", 0.9238, 0.25, 0.071], ["S", "4f", 0.4938, 0.5016, 0.7812]], "relaxed_in": "r²SCAN", "before_relaxation": {"source": "a calculated one from the Alexandria database", "space_group": "P2_1/m", "cell": {"a": 6.186, "b": 6.443, "c": 8.512, "beta": 108.83}, "sites": [["Ba", "2e", 0.2385, 0.25, 0.4346], ["Be", "2e", 0.7201, 0.25, 0.8235], ["U", "2e", 0.2711, 0.25, 0.946], ["S", "2e", 0.908, 0.25, 0.6564], ["S", "2e", 0.9267, 0.25, 0.0714], ["S", "4f", 0.4928, 0.5023, 0.7838]]}}, "values": {"formation_energy_eV_per_atom": -1.839, "energy_above_hull_meV_per_atom": 33, "cohesive_energy_eV_per_atom": 5.14, "band_gap_eV": 0.72, "gap_is_direct": false, "least_direct_gap_eV": 0.74, "density_g_per_cm3": 5.29, "volume_Å3_per_atom": 22.97, "magnetic_order": "ferromagnetic", "kind_of_order_is_decided_in_this_method": false, "net_moment_μB_per_formula_unit": 2.0, "formation_energy_with_spin_orbit_eV_per_atom": -1.837, "band_gap_with_spin_orbit_eV": 0.64, "dimensions_of_bonding": 3, "is_polar": false, "nearest_neighbours_Å": {"Be–S": 2.09, "U–S": 2.67, "Ba–S": 3.07}, "neighbours": {"Ba": "8 S at 3.07 to 3.37 Å [1 more S at 3.99 Å]", "Be": "4 S (3 at 2.09 and 1 at 2.11 Å) [BeS₄ tetrahedron, angles 102 to 112°]", "U": "8 S (6 at 2.67 to 2.82 and 2 at 3.42 Å) and 2 Be at 3.23 and 3.30 Å [1 more S at 3.88 Å]", "S1": "1 Be at 2.11 Å, 1 U at 2.73 Å and 3 Ba (1 at 3.18 and 2 at 3.37 Å)", "S2": "1 Be at 2.09 Å, 3 U (1 at 2.67 and 2 at 3.42 Å) and 1 Ba at 3.07 Å", "S3": "1 Be at 2.09 Å, 2 U at 2.80 and 2.82 Å and 2 Ba at 3.26 and 3.28 Å"}, "shortest_distances_of_other_pairs_Å": {"Ba–Be": 3.65}, "lowest_mixture_of_other_formulas": [{"formula": "BaUS3", "space_group": "Pnma", "share_of_atoms": 0.714, "formation_energy_eV_per_atom": -2.133, "structure_is_from": "the Materials Project"}, {"formula": "BeS", "space_group": "F-43m", "share_of_atoms": 0.286, "formation_energy_eV_per_atom": -1.222, "structure_is_from": "the Materials Project"}], "energy_above_that_mixture_meV_per_atom": 33}, "notes_on_the_results": {"notes": ["A run with spin–orbit coupling can settle in several states, so it was started both afresh and from the saved density of a run without the coupling. The start from the density gives the values with the coupling, since it ended 69 meV per uranium atom below the fresh start, which had no gap, or one under 0.05 eV. These starts can't rule out a still lower state. Each run that read the density was on the DFT code, and its time includes a repeat of the run that saved it.", "Through its 8 S, Ba shares faces with 2 U, edges with 4 Ba, 3 Be and 2 U, and corners with 2 Ba, 2 Be and 4 U. Through its 4 S, Be shares edges with 3 Ba and 4 U, and corners with 2 Ba. Through its 8 S, U shares faces with 2 Ba, edges with 2 Ba, 4 Be and 4 U, and corners with 4 Ba and 2 U.", "The magnetic order is undecided, since the lowest states are too close to rank with confidence.", "The band gap is indirect, from the zone-boundary point k = (0.5, 0, 0) to a point near k = (0.21, 0, −0.55). Both edges of the gap belong to the majority spin. The least direct gap within one spin lies at the zone-boundary point k = (0.5, 0, 0). r²SCAN puts the filled 5f levels of uranium too high and the empty ones too low, so the real gap may be much wider than r²SCAN's. Here k is in the reciprocal axes of the conventional cell."]}, "run_times": {"relaxation_and_ground_state": ["The learned potential PET-OMat, first guess at the structure, which DFT may not use (14 atoms): 12 s on 4 vCPUs (AMD EPYC).", "r²SCAN single point, 8 runs (14 atoms): from 18 s (36 k-points, light settings) to 40 s (36 k-points, spin-polarised, light settings) on 4 vCPUs (Intel Xeon), summing to 4.6 min.", "r²SCAN single point, 14 runs (spin-polarised): from 7 s (28 atoms, 18 k-points, light settings) to 57 s (56 atoms, 48 k-points) on 16 vCPUs, summing to 5.0 min.", "r²SCAN relaxation (14 atoms, 60 k-points, spin-polarised, 8 steps): 55 s on 16 vCPUs (AMD EPYC).", "r²SCAN single point with band energies, 3 runs (14 atoms, spin-polarised): from 14 s (192 k-points, bands at 32 k-points) to 81 s (192 k-points, bands at 145 k-points) on 16 vCPUs, summing to 1.8 min.", "r²SCAN+SOC single point with band energies (14 atoms, 36 k-points, bands at 15 k-points): 49 s on 16 vCPUs (Intel Xeon).", "r²SCAN+SOC single point with band energies (14 atoms, 36 k-points, bands at 15 k-points): 8.7 min on 4 vCPUs (Intel Xeon).", "Together these used 3.2 vCPU-hours."]}}